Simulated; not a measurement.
{"property": "XPS core-level shifts at a defect", "host": "monoclinic HfO₂", "formula": "HfO2", "space_group": "P2_1/c", "defect": "Zr on a site of Hf next to a vacancy of O", "symbol": "Zr_Hf–v_O(+2)", "charge": 2, "series": ["Core-level shifts of Zr in monoclinic HfO₂", "Core-level shifts of the host's atoms around a guest on a site of Hf next to a vacancy of O in monoclinic HfO₂"], "method": "Every value is calculated by DFT, and not measured, in the plane-wave PAW program VASP 6.6.1. The cell has 144 sites, on a lattice from r²SCAN in our DFT code, with one mean-value k-point, a cutoff of 410 eV and the PAW files Hf_sv_GW, O and Zr_sv. The start is the lowest state of this charge in an earlier search of many sites, shapes and spins, in r²SCAN and HSE06. Its relaxation is in the meta-GGA r²SCAN, as a closed shell. That state's bonds, charges and core levels are used to choose at most three atoms, within 5.5 Å of the defect. On that structure, r²SCAN, the screened hybrid HSE06 and the GGA PBEsol give each one's binding energy as the difference of two total energies (ΔSCF), without and with a whole core hole. Its electron leaves the cell, the valence electrons relax, and the atoms and the other core electrons are held. The hole has no spin, and there is no spin–orbit coupling. Such an energy holds a constant of the PAW file, so only its shift is given, from a reference in the same supercell. Our own code aligns each cell with the perfect one by its far atoms' core levels, and takes out the potential of a charged defect's images, as Kumagai and Oba's point charges (Phys. Rev. B 89, 195205) in the crystal's calculated static permittivity. Bader charges are from critic2, with the smooth valence density summed in the whole density's basins, so they can differ from all-electron ones. The warm-ups start from neutral atoms' density, which in a charged cell draws a harmless warning from VASP's mixer (BRMIX).", "definitions": "A positive shift is to a higher binding energy. It's that between two peaks of one sample, with one Fermi level, in the limit of few defects. A defect that moves the Fermi level also moves all the peaks together, which isn't counted. A charged defect's own potential is counted, with no screening by free carriers or by a nearby defect of the other sign. The initial-state part is from the Kohn–Sham core level in the ground state, and the screening part is the rest, which is negative where the electrons screen the hole better than at the reference. The final state is the one that an SCF with a closed shell reached, and there are no satellites, widths or intensities. Few atoms lie beside a dilute defect, so a shift doesn't show that its peak could be seen. A small v is a vacancy.", "lab_check": "This method missed its lab check, whose mark was a mean miss of 25%. On 36 shifts of a host's atom with one or two known bonds changed, r²SCAN's mean miss was 0.63 eV, or 56% of the measured shifts' mean size (59% in HSE06 and 52% in PBEsol). Of the 34 that were measured at 0.3 eV or more, it gave 33 the right sign and 1 almost no shift, but it gave the smaller shift of Si–H in silicon the wrong sign. All are lines of O, C, Si, Ge or As, so no metal's line was checked, and none was measured at a lone defect in a bulk crystal. They are of the same bond at a surface, at an interface or in a film, where its strain, screening and charge differ. Our shift was too large in 13 of the 14 where our defect was charged (mostly O–H), and too small in 15 of the 22 where it was neutral. On 6 shifts between two forms of a guest, mostly in heavily doped or implanted samples, r²SCAN's mean miss was 2.55 eV (89%), with every sign right. Most of that miss is from two shifts in SiO₂ between forms of opposite charge, which it made about 2.5 times too large.", "known_error": "In our tests in r²SCAN, a cell about twice as large moved 35 shifts at 16 charged defects by a mean 0.02 eV (1.5% of their mean size) and at most 0.08, and 12 shifts at 6 neutral ones by a mean 0.04 eV (6%) and at most 0.15, at a deep defect in silicon. A cutoff of 600 eV with harder PAW files for the light elements moved 20 shifts by a mean 0.01 eV (0.7%). Like atoms' core levels in the perfect cells differ by up to 0.04 eV, and mostly by under 0.01, so a shift of under 0.1 eV means little. Searching 61 defects again, with three times the random moves, found a lower state at 7 of their 183 stable charges (4%).", "notes": ["In our tests on a few gas molecules, this PAW file for Hf, with its frozen core, made Hf 4f shifts from the HfO₂ molecule's line about 0.3 eV (19%) larger than all-electron ΔSCF's in PySCF."], "lines": [{"line": "Zr 3d", "atom": "Zr1", "which": "the defect's own Zr", "neighbours_in_r²SCAN": "6 O at 2.03 to 2.21 Å", "Bader_charge_in_r²SCAN_e": 2.61, "against": "the line of Zr_Hf(0) in the same crystal", "shift_eV": {"r²SCAN": 0.6, "HSE06": 0.63, "PBEsol": 0.58}, "agreement_between_methods": "The three methods agree on the sign. They span 0.05 eV, or 8% of their mean size.", "parts_in_r²SCAN_eV": {"initial_state": 0.6, "screening": 0.0}, "alignment_and_images_included_in_r²SCAN_eV": 0.33, "reference_sites_in_r²SCAN": [{"neighbours": "7 O at 2.05 to 2.26 Å", "Bader_charge_e": 2.66}]}, {"line": "O 1s", "atom": "O5", "which": "the O whose bonds the defect changes most, or one of several such, which is on or near a site of its own, 2.1 Å from the nearest part of the defect", "neighbours_in_r²SCAN": "2 Hf at 2.03 to 2.15 Å and 1 Zr at 2.12 Å", "Bader_charge_in_r²SCAN_e": -1.32, "against": "the line of O on the same kind of site in the perfect crystal", "shift_eV": {"r²SCAN": 0.66, "HSE06": 0.69, "PBEsol": 0.63}, "shift_from_the_mean_line_of_all_its_sites_eV": {"r²SCAN": 0.42, "HSE06": 0.43, "PBEsol": 0.39}, "agreement_between_methods": "The three methods agree on the sign. They span 0.06 eV, or 9% of their mean size.", "parts_in_r²SCAN_eV": {"initial_state": 0.75, "screening": -0.09}, "alignment_and_images_included_in_r²SCAN_eV": 0.34, "reference_sites_in_r²SCAN": [{"share": 0.5, "neighbours": "4 Hf at 2.14 to 2.25 Å", "Bader_charge_e": -1.35, "shift_from_the_mean_eV": 0.24}, {"is_this_atom's": true, "share": 0.5, "neighbours": "3 Hf at 2.04 to 2.14 Å", "Bader_charge_e": -1.29, "shift_from_the_mean_eV": -0.24}]}, {"line": "Hf 4f", "atom": "Hf9", "which": "the Hf whose bonds the defect changes most, or one of several such, which is on or near a site of its own, 2.3 Å from the nearest part of the defect", "neighbours_in_r²SCAN": "6 O at 2.02 to 2.15 Å", "Bader_charge_in_r²SCAN_e": 2.61, "against": "the line of Hf in the perfect crystal", "shift_eV": {"r²SCAN": 0.55, "HSE06": 0.58, "PBEsol": 0.54}, "agreement_between_methods": "The three methods agree on the sign. They span 0.04 eV, or 7% of their mean size.", "parts_in_r²SCAN_eV": {"initial_state": 0.52, "screening": 0.03}, "alignment_and_images_included_in_r²SCAN_eV": 0.33, "reference_sites_in_r²SCAN": [{"neighbours": "7 O at 2.04 to 2.25 Å", "Bader_charge_e": 2.65}]}], "structure_in_r²SCAN": {"shape": "One Zr lies on a 7-fold site of Hf, with 6 O at 2.03 to 2.21 Å. A 3-fold site of O is empty, 2.27 Å from the Zr. The empty site of O is of kind 2 of 2, which has 3 Hf at 2.04 to 2.14 Å in the perfect crystal.", "largest_force_eV_per_Å": 0.03, "triplet_above_the_closed_shell_at_this_structure_and_k_point_eV": 3.91, "nearest_and_most_shifted_atoms": {"columns": "atom, x, y and z (Å from the defect's middle), Bader charge (e), and initial-state shift (eV; Hf 4f, O 1s and Zr 3d) from its own site in the perfect crystal, or for one of the defect's own atoms from its reference", "rows": ["Zr1 -0.963 0.584 -0.158 +2.61 +0.60", "O2 0.453 1.862 -0.868 -1.30 +0.57", "O3 -2.373 1.655 0.861 -1.32 +0.74", "O4 -1.433 -0.947 -1.520 -1.35 +0.51", "O5 0.012 1.078 1.658 -1.32 +0.75", "O6 -1.951 1.580 -1.759 -1.34 +0.60", "O7 2.910 -1.019 0.955 -1.37 +0.93", "O8 -1.822 -1.036 1.081 -1.36 +0.42", "Hf9 2.259 -2.264 -0.647 +2.61 +0.52", "Hf10 1.737 0.164 2.208 +2.61 +0.48", "O11 1.302 -1.266 -2.223 -1.31 +0.65", "O12 0.402 -3.061 -0.729 -1.30 +0.56", "O13 0.540 -1.413 2.714 -1.30 +0.42", "O14 2.741 1.613 0.888 -1.35 +0.39", "O15 3.743 -1.005 -1.555 -1.35 +0.34", "Hf16 -3.025 3.145 -0.561 +2.65 +0.22", "O17 2.372 1.562 3.524 -1.33 +0.60", "O18 3.226 -3.652 -1.766 -1.33 +0.77"]}, "references": {"Zr_Hf(0)": "One Zr lies on a 7-fold site of Hf, with 7 O at 2.05 to 2.26 Å."}, "primitive_cell_Å": ["5.1136 0.0000 -0.0068", "0.0000 5.1816 0.0000", "-0.8647 0.0000 5.2237"], "supercell_matrix": [[-1, 2, -1], [1, 2, 1], [2, -1, -1]], "nearest_image_Å": 12.4}, "run_times": ["r²SCAN relaxation in VASP, with core levels and a triplet's single point, 2 runs (143 to 144 atoms): 491 to 723 s each on 16 vCPUs (AMD EPYC, Intel Xeon).", "r²SCAN relaxation of the perfect cell in VASP, with core levels and Bader charges (144 atoms): 341 s on 16 vCPUs (AMD EPYC).", "r²SCAN single point in VASP, and its Bader charges in critic2, 3 runs (143 to 144 atoms): 203 to 274 s each on 16 vCPUs (AMD EPYC, Intel Xeon).", "r²SCAN single points without a core hole and with each, in VASP, from a semilocal warm-up, 4 runs (143 to 144 atoms): 433 to 1,299 s each on 16 vCPUs (AMD EPYC, Intel Xeon).", "HSE06 single point without a core hole, in VASP, from a semilocal warm-up, 3 runs (143 to 144 atoms): 1,096 to 2,156 s each on 16 vCPUs (AMD EPYC, Intel Xeon).", "HSE06 single point with a core hole, in VASP, from a semilocal warm-up, 7 runs (143 to 144 atoms): 1,254 to 2,057 s each on 16 vCPUs (AMD EPYC, Intel Xeon).", "PBEsol single points without a core hole and with each, in VASP, from a semilocal warm-up, 4 runs (143 to 144 atoms): 370 to 549 s each on 16 vCPUs (AMD EPYC).", "PBEsol single point without a core hole, in VASP, from a semilocal warm-up (144 atoms): 222 s on 16 vCPUs (AMD EPYC)."]}